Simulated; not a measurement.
{"step": "CHCHCHCHCHCH2CHC* → CHCHCHCHCHCHCHC* + H*", "face": "θ-CuAl₂(001)", "about": "Part of a network of reactions for the thermal atomic layer deposition of CuAl2 on itself. The slab was cut from the crystal at rev-vdW-DF2's lattice (a = 6.044, c = 4.870 Å), and is 7.1 Å thick, with its lowest 55% of atoms held and Al outermost. In rev-vdW-DF2 it had the lowest surface energy of 29 endings of 9 low-index faces that aren't polar, each in its smallest cell, at chemical potentials midway between those of the film's equilibria with its two neighbouring solids. In rev-vdW-DF2's tests of this slab with Cl, CO and an adatom, a finer k-mesh than the energies' moved an energy of adsorption by up to 0.07 eV (5.8%), a wider cell (where the site was the same) by 0.02 eV (1.8%), and more held layers by 0.10 eV (8.0%), where the percentages are of those energies' mean size. The film is taken to be this form of the crystal, though it may grow in another, or be amorphous.", "method": "Plane-wave PAW DFT in our DFT code. rev-vdW-DF2 made the structures and vibrations, from starts that learned potentials proposed, and r²SCAN+rVV10, optB88-vdW and RPBE are single points on those structures. optB88-vdW is close kin to rev-vdW-DF2, so their agreement shows little, and RPBE has no dispersion, so it binds large fragments too weakly. A star marks what is adsorbed. Each fragment is alone in its cell on a clean face, where a film that grows is crowded and rough. Energies are electronic, with no zero-point energy unless they say so. The slab is Al64Cu24, with its lowest 48 atoms held, in a cell of 1.46 nm² by 25 Å, with a dipole correction. Its k-mesh is 3×3 for structures and 3×3 for energies, which are extrapolated from a Gaussian smearing of 0.2 eV. Each energy had a search for lower electronic states. rev-vdW-DF2's also tested for a magnet, and the other methods have spin only where it found one. Wavenumbers are with the slab held still, so by the reduced mass the stretch of a bond to one of its atoms is too low, by up to about half where that atom is much the lighter. Reactants and products are each at their lowest found, and apart, from runs that aren't among those timed here. Atoms count as bonded within 1.22 times the sum of their covalent radii plus 0.1 Å, and hollows of different stacking aren't told apart.", "search": "The learned potential PET-MAD began 18 scans and 40 guesses with the bonds half made, and refined the lowest, which it also tried at 24 other places. Another learned potential climbed from 32 copies of the lowest tops. DFT tried 3 of the lowest paths, and a lower one may exist. Moves between sites and conformers are taken to be faster than the step. One calculator jumped between all these structures, which is the likely cause of any warning on its trajectory's energy.", "known_errors": ["Against 15 barriers of small molecules on Ru, Rh, Ir and NiAl, derived from measurements (three are those of functionals that match molecular beams, one of them RPBE), the mean absolute error was 0.41 eV (46% of the mean size) in rev-vdW-DF2, 0.50 (55%) in r²SCAN+rVV10, 0.35 (39%) in optB88-vdW and 0.16 (18%) in RPBE. On average rev-vdW-DF2 put the 7 from the gas 0.56 eV (77%) too low, the 5 splittings on the surface 0.29 eV (31%) too low and the 3 recombinations 0.28 eV (22%) too high. In rev-vdW-DF2, 29 differences between them of over 0.2 eV (0.87 on average) were 58% off, and 86% had the right sign. So rev-vdW-DF2 missed our pass mark (0.2 eV and 25%, with differences under 50% off and 85% right in sign). RPBE met it. Trends between faces are barely tested. No measured case had a halogen, a precursor or a large ligand, or was on Mo or a silicide.", "A random 162 steps were searched again on PET-MAD alone, about three times as hard and from another seed. In rev-vdW-DF2 its top was over 0.1 eV lower (about 14% of a typical barrier) in 24, and that much higher in 11. Only 10 of the lower ones were converged saddles that lead to the products, and those were at most 0.5 eV lower.", "As a test of the program alone, VASP made r²SCAN+rVV10 single points on the same structures for 1099 steps of smaller fragments without spin. Its barriers differed from our DFT code's by a mean 0.004 eV (0.6% of their mean size), and by at most 0.03."], "outcome": "The top is a saddle that was converged on DFT's forces, with a negative curvature along its mode. DFT relaxations from its two sides gave the structures before and after it. Those could stop at 0.05 eV/Å, so either may be a shelf and no true minimum.", "top_above_the_reactants_eV": {"rev-vdW-DF2": 1.03, "r²SCAN+rVV10": 1.07, "optB88-vdW": 1.07, "RPBE": 1.04, "range": "0.04 eV, 4% of their mean size (0.04 eV without RPBE)"}, "reaction_energy_eV": {"rev-vdW-DF2": 0.21, "r²SCAN+rVV10": 0.37, "optB88-vdW": 0.12, "RPBE": 0.15, "range": "0.25 eV, 118% of their mean size (0.25 eV without RPBE)", "signs": "agree"}, "rates": {"about": "By transition-state theory, at kT/h over the highest in free energy of the top and the two sides, with no tunnelling, diffusion or count of equivalent paths. Where two fragments meet, a constant is per site, and is to be multiplied by both coverages. The adsorbate's atoms vibrate harmonically on a rigid slab, with imaginary modes and those under 50 cm⁻¹ raised to that, which understates the entropy of what is loosely bound.", "°C": [200, 300, 400], "forward": {"rev-vdW-DF2_zero_point_change_to_the_top_eV": -0.17, "rev-vdW-DF2_prefactor_over_the_top_at_300_°C_per_s": "2.0e+13", "log10_rate_constant_per_s": {"rev-vdW-DF2": [4.0, 5.7, 6.9], "r²SCAN+rVV10": [3.5, 5.3, 6.6], "optB88-vdW": [3.6, 5.4, 6.6], "RPBE": [3.9, 5.6, 6.8], "range": [0.5, 0.4, 0.3], "range_without_RPBE": [0.5, 0.4, 0.3]}}, "backward": {"rev-vdW-DF2_zero_point_change_to_the_top_eV": -0.02, "rev-vdW-DF2_prefactor_over_the_top_at_300_°C_per_s": "1.4e+13", "log10_rate_constant_per_s": {"rev-vdW-DF2": [4.6, 6.1, 7.2], "r²SCAN+rVV10": [5.8, 7.1, 8.0], "optB88-vdW": [3.2, 5.0, 6.2], "RPBE": [3.8, 5.5, 6.6], "range": [2.6, 2.1, 1.8], "range_without_RPBE": [2.6, 2.1, 1.8]}}}, "in_rev-vdW-DF2": {"apart": {"CHCHCHCHCHCH2CHC*": "C to 3 Al; C to 1 Al (×3); C to 2 Al", "CHCHCHCHCHCHCHC*": "C to 3 Al; C to 1 Al (×2); C to 2 Al", "H*": "H to 1 Al"}, "along_the_path": {"before": {"eV_against_the_top_on_the_structures_mesh": -0.68, "parting_C4–H5_Å": 1.11, "bonded": "C to 3 Al; C to 1 Al; C to 2 Al"}, "top": {"eV_against_the_top_on_the_structures_mesh": 0.0, "parting_C4–H5_Å": 1.57, "bonded": "C to 3 Al; H to 1 Al; C to 1 Al (×2); C to 2 Al"}, "after": {"eV_against_the_top_on_the_structures_mesh": -0.51, "parting_C4–H5_Å": 3.02, "bonded": "C to 3 Al; H to 1 Al; C to 1 Al (×2); C to 2 Al"}}, "at_the_top": {"bonds_to_the_slab_Å": {"C1–Al(s)": [2.0, 2.04, 2.06], "H5–Al(s)": [1.8], "C7–Al(s)": [2.44], "C11–Al(s)": [2.31], "C15–Al(s)": [2.03, 2.13]}, "own_bonds_Å": {"C1–C2": 1.42, "C2–C4": 1.41, "C4–C7": 1.49, "C7–C9": 1.37, "C9–C11": 1.44, "C11–C13": 1.43, "C13–C15": 1.42}, "bader_charge_e": -3.93, "bader_charges_e": {"C1": -1.79, "C2": -0.03, "C4": -0.03, "C7": -0.23, "C9": -0.05, "C11": -0.34, "C13": -0.04, "C15": -1.13}, "work_function_eV": {"clean": 4.06, "with_it": 3.8}, "largest_move_of_a_slab_atom_Å": 0.51, "wavenumbers_cm-1": "935i 101 136 177 191 223 230 310 316 339 384 402 438 453 493 540 653 686 717 730 774 805 846 891 897 922 974 997 1074 1086 1102 1150 1172 1205 1247 1256 1332 1374 1394 1409 1530 2918 2979 2985 2988 3000 3017 3034", "structure_Å": "C1 0.00 0.00 1.29; C2 0.19 0.61 2.56; H3 -0.65 1.04 3.13; C4 1.51 0.84 2.98; H5 1.99 1.90 1.92; H6 1.69 1.42 3.89; C7 2.50 -0.22 2.64; H8 2.18 -1.25 2.81; C9 3.84 0.05 2.48; H10 4.12 1.10 2.37; C11 4.93 -0.89 2.40; H12 4.80 -1.85 2.91; C13 6.26 -0.39 2.31; H14 7.03 -0.92 2.88; C15 6.66 0.71 1.51; H16 7.58 1.20 1.86; Al(s) 1.72 -0.57 0.35; Al(s) -1.30 -1.17 0.31; Al(s) -0.36 1.50 -0.07; Al(s) 2.51 2.53 0.32; Al(s) 4.60 -1.50 0.19; Al(s) 7.63 -0.36 -0.05; Al(s) 5.54 1.69 0.13"}}, "run_times": ["a search for a fragment's poses with the learned potential PET-MAD (104 atoms): 1,006 s on 16 vCPUs (Intel Xeon).", "a search for a step's saddles with the learned potential PET-MAD (104 atoms): 1,506 s on 16 vCPUs (AMD EPYC).", "rev-vdW-DF2 search for a saddle and its ends in our DFT code, with the learned potential PET-MAD choosing the steps, 2 runs (104 atoms): 1,299 to 1,620 s each on 16 vCPUs (AMD EPYC, Intel Xeon).", "rev-vdW-DF2 relaxation of a slab in our DFT code (88 atoms): 45 s on 16 vCPUs (AMD EPYC).", "rev-vdW-DF2 single point on a slab in our DFT code, with a search for lower electronic states, 3 runs (88 to 104 atoms): 29 to 401 s each on 16 vCPUs (AMD EPYC, Intel Xeon).", "r²SCAN+rVV10 single point on a slab in our DFT code, with a search for lower electronic states, 2 runs (88 to 104 atoms): 112 to 227 s each on 16 vCPUs (AMD EPYC).", "optB88-vdW single point on a slab in our DFT code, with a search for lower electronic states, 2 runs (88 to 104 atoms): 32 to 53 s each on 16 vCPUs (AMD EPYC).", "RPBE single point on a slab in our DFT code, with a search for lower electronic states, 2 runs (88 to 104 atoms): 34 to 44 s each on 16 vCPUs (AMD EPYC).", "searches for saddles and their ends with a learned potential, and not DFT (104 atoms): 7 s on one shared H100.", "rev-vdW-DF2 force constants of an adsorbate by finite differences in our DFT code, 3 runs (104 atoms): 1,267 to 2,563 s each on 16 vCPUs (Intel Xeon)."]}